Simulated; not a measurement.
{"formula": "Ca3Al2Si3O12", "space_group": "Ia-3d", "property": "the elastic constants, and the bulk, shear and Young's moduli", "method": {"name": "small strains, starting from the crystal as relaxed in vdW-DF3-opt2", "program": "VASP 6.6.1", "run_in": "vdW-DF3-opt2", "as_run": ["VASP strained the relaxed crystal, in vdW-DF3-opt2."], "in_general": "The cell is strained slightly along each independent direction, its atoms are relaxed, and the elastic constants are read from the stresses, in the ground state's own method and magnetic order. The moduli are Hill's means for a dense polycrystal at 0 K. They say how a perfect crystal gives at first, and nothing of when it yields or breaks. Our DFT code, VASP or ABINIT gives the forces and stresses, and our own scripts fit the constants to them. Outside our DFT code they also relax the atoms, and they correct VASP's stress for its cutoff."}, "notes": ["VASP strained the relaxed crystal, in vdW-DF3-opt2."], "structure": {"cell": {"a": 11.868}, "sites": [["Ca", "24c", 0.125, 0, 0.25], ["Al", "16a", 0, 0, 0], ["Si", "24d", 0.375, 0, 0.25], ["O", "96h", 0.0378, 0.0461, 0.6511]], "relaxed_in": "vdW-DF3-opt2", "starting_structure": "a measured one from the Crystallography Open Database"}, "values": {"bulk_modulus_in_GPa": 163, "shear_modulus_in_GPa": 103, "Young's_modulus_in_GPa": 255}, "notes_on_the_results": {"notes": ["Elastic constants in GPa (atoms relaxed under strains of about 1%): C₁₁ = 310, C₁₂ = 89.6, C₄₄ = 98.2.", "A polycrystal, by Hill's mean: bulk modulus 163 GPa, shear modulus 103 GPa, Young's modulus 255 GPa, Poisson's ratio 0.24."]}, "run_times": {"this_calculation": ["The learned potential PET-OMat, finite-difference Hessian to precondition DFT's relaxation, 2 runs (80 atoms): 22 to 23 s each on 4 vCPUs (AMD EPYC).", "VASP, vdW-DF3-opt2 relaxation in a fixed cell for the elastic constants, 2 runs (80 atoms, 3×3×3 k-mesh, 3 steps): 26 to 30 min each on 32 vCPUs.", "Together these used 30 vCPU-hours."]}}